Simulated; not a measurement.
{"material": "amorphous Sc₀.₇Hf₀.₃O₁.₄₁N₀.₁₆ on GaN", "family": "amorphous insulators on GaN and silicon carbide", "design": {"channel": "GaN", "host": "Sc", "guest": "Hf", "share": 0.3, "nitrogen": 0.1}, "what": "one periodic stack of amorphous Sc₀.₇Hf₀.₃O₁.₄₁N₀.₁₆ and GaN(0001), with two interfaces", "formula": "Ga120Hf13Sc30H18N128O68", "method": "Quenched from the melt with the learned potential PET-MAD, and partly relaxed in r²SCAN with the channel's inner planes held. The barriers use this stack's line-up, HSE06 edges for the channel, and dielectric-dependent PBE0 edges for the vibrating glass. The channel is two mirrored halves, whose backs are capped with hydrogen and face each other across a gap.", "check_against_measurements": {"summary": "Barriers for holes were compared with 18 photoemission values from three groups, mostly of simple oxides on GaN. A change of insulator within one group's values was 0.63 eV off, against 1.03 eV for predicting no change, but among the metal oxides alone it was hardly better than predicting no change. Barriers for electrons failed the same check (1.6 eV off, no better than no change), and oxynitrides, the interface's own dipole and the other properties are unchecked.", "properties": {"barrier for holes": {"bar": "missed, with an error in a change of 0.63 eV, where 0.5 was allowed and predicting no change gives 1.03", "least_change_taken_as_resolved": "0.65 eV"}}, "failed": {"barrier for electrons": "an error in a change of 1.63 eV, against a bar of 0.50 and 1.60 for predicting no change"}}, "known_limit": "Against 12 measured cases on GaN and SiC, ten of this method's conduction edges were within about 0.8 eV, as often high as low. MgO's was about 3 eV too low, and that of an oxide of Al and Ti 1.5 eV too high. So a change in the barrier for electrons between insulators was no better than predicting none.", "caveats": ["By our own rule, a cell is partly crystallised if its cations' strongest Bragg peak is over half a perfect crystal's. Glassy ones have 0.15 to 0.4 of it, and some lie between.", "The hybrid's gaps of these glasses can miss those of real films by about 2 eV either way. Silica's is 9.9 eV against a measured 8.9 (Afanas'ev and Stesmans, 2000), and MgO's barriers on GaN are 2.3 eV for holes and 0.1 for electrons, against a measured 1.2 and 2.8 (Supardan and colleagues, 2019)."], "quench_ps": 13.8, "partly_crystallised": false, "strongest_bragg_peak_of_the_cations": 0.344, "barriers_ev": {"electrons": 1.524, "holes": 0.241}, "r2scan_gap_at_one_k_point_ev": 2.087, "largest_force_left_ev_angstrom": 0.105, "structure_from_learned_potential": {"lattice_angstrom": [[9.567, 5.524, 0.0], [-9.567, 5.524, 0.0], [0.0, 0.0, 47.142]], "sites_fractional": [["Ga", 0.0004, 0.5062, 0.5944], ["Ga", 0.1679, 0.8378, 0.5975], ["Ga", 0.0029, 0.0027, 0.5928], ["Ga", 0.1655, 0.3345, 0.5945], ["Ga", 0.3295, 0.6671, 0.5944], ["Ga", 0.3331, 0.1658, 0.5974], ["Ga", 0.4949, 0.5023, 0.5936], ["Ga", 0.6695, 0.8388, 0.5956], ["Ga", 0.501, 0.0038, 0.5963], ["Ga", 0.6669, 0.3376, 0.5934], ["Ga", 0.8348, 0.6734, 0.5982], ["Ga", 0.8323, 0.1684, 0.5937], ["N", 0.1669, 0.6722, 0.5814], ["N", 0.3335, 0.0022, 0.5822], ["N", 0.1706, 0.171, 0.5816], ["N", 0.3294, 0.501, 0.581], ["N", 0.5006, 0.8349, 0.5824], ["N", 0.4966, 0.3339, 0.582], ["N", 0.6662, 0.6696, 0.5823], ["N", 0.8343, 0.0025, 0.5809], ["N", 0.6657, 0.1702, 0.581], ["N", 0.8331, 0.5068, 0.582], ["N", 0.0003, 0.8329, 0.582], ["N", 0.0008, 0.3373, 0.5814], ["Ga", 0.1669, 0.6681, 0.5402], ["Ga", 0.333, 0.0001, 0.5408], ["Ga", 0.1682, 0.1676, 0.54], ["Ga", 0.3327, 0.5002, 0.5396], ["Ga", 0.5004, 0.8338, 0.5405], ["Ga", 0.4987, 0.3324, 0.5402], ["Ga", 0.6676, 0.6675, 0.5405], ["Ga", 0.8331, 0.0, 0.5397], ["Ga", 0.666, 0.1666, 0.5398], ["Ga", 0.8336, 0.5016, 0.5403], ["Ga", 0.0002, 0.8321, 0.5405], ["Ga", 0.0003, 0.334, 0.5399], ["N", 0.0, 0.5, 0.5265], ["N", 0.1667, 0.8333, 0.5265], ["N", 0.0, 0.0, 0.5265], ["N", 0.1667, 0.3333, 0.5265], ["N", 0.3333, 0.6667, 0.5265], ["N", 0.3333, 0.1667, 0.5265], ["N", 0.5, 0.5, 0.5265], ["N", 0.6667, 0.8333, 0.5265], ["N", 0.5, 0.0, 0.5265], ["N", 0.6667, 0.3333, 0.5265], ["N", 0.8333, 0.6667, 0.5265], ["N", 0.8333, 0.1667, 0.5265], ["Ga", 0.0, 0.5, 0.485], ["Ga", 0.1667, 0.8333, 0.485], ["Ga", 0.0, 0.0, 0.485], ["Ga", 0.1667, 0.3333, 0.485], ["Ga", 0.3333, 0.6667, 0.485], ["Ga", 0.3333, 0.1667, 0.485], ["Ga", 0.5, 0.5, 0.485], ["Ga", 0.6667, 0.8333, 0.485], ["Ga", 0.5, 0.0, 0.485], ["Ga", 0.6667, 0.3333, 0.485], ["Ga", 0.8333, 0.6667, 0.485], ["Ga", 0.8333, 0.1667, 0.485], ["N", 0.1667, 0.6667, 0.4714], ["N", 0.3333, 1.0, 0.4714], ["N", 0.1667, 0.1667, 0.4714], ["N", 0.3333, 0.5, 0.4714], ["N", 0.5, 0.8333, 0.4714], ["N", 0.5, 0.3333, 0.4714], ["N", 0.6667, 0.6667, 0.4714], ["N", 0.8333, 1.0, 0.4714], ["N", 0.6667, 0.1667, 0.4714], ["N", 0.8333, 0.5, 0.4714], ["N", 0.0, 0.8333, 0.4714], ["N", 1.0, 0.3333, 0.4714], ["Ga", 0.1667, 0.6667, 0.4299], ["Ga", 0.3333, 1.0, 0.4299], ["Ga", 0.1667, 0.1667, 0.4299], ["Ga", 0.3333, 0.5, 0.4299], ["Ga", 0.5, 0.8333, 0.4299], ["Ga", 0.5, 0.3333, 0.4299], ["Ga", 0.6667, 0.6667, 0.4299], ["Ga", 0.8333, 1.0, 0.4299], ["Ga", 0.6667, 0.1667, 0.4299], ["Ga", 0.8333, 0.5, 0.4299], ["Ga", 0.0, 0.8333, 0.4299], ["Ga", 1.0, 0.3333, 0.4299], ["N", 0.0, 0.5, 0.4163], ["N", 0.1667, 0.8333, 0.4163], ["N", 0.0, 0.0, 0.4163], ["N", 0.1667, 0.3333, 0.4163], ["N", 0.3333, 0.6667, 0.4163], ["N", 0.3333, 0.1667, 0.4163], ["N", 0.5, 0.5, 0.4163], ["N", 0.6667, 0.8333, 0.4163], ["N", 0.5, 0.0, 0.4163], ["N", 0.6667, 0.3333, 0.4163], ["N", 0.8333, 0.6667, 0.4163], ["N", 0.8333, 0.1667, 0.4163], ["Ga", 0.0, 0.5, 0.3748], ["Ga", 0.1667, 0.8333, 0.3748], ["Ga", 0.0, 0.0, 0.3748], ["Ga", 0.1667, 0.3333, 0.3748], ["Ga", 0.3333, 0.6667, 0.3748], ["Ga", 0.3333, 0.1667, 0.3748], ["Ga", 0.5, 0.5, 0.3748], ["Ga", 0.6667, 0.8333, 0.3748], ["Ga", 0.5, 0.0, 0.3748], ["Ga", 0.6667, 0.3333, 0.3748], ["Ga", 0.8333, 0.6667, 0.3748], ["Ga", 0.8333, 0.1667, 0.3748], ["N", 0.1667, 0.6667, 0.3612], ["N", 0.3333, 1.0, 0.3612], ["N", 0.1667, 0.1667, 0.3612], ["N", 0.3333, 0.5, 0.3612], ["N", 0.5, 0.8333, 0.3612], ["N", 0.5, 0.3333, 0.3612], ["N", 0.6667, 0.6667, 0.3612], ["N", 0.8333, 1.0, 0.3612], ["N", 0.6667, 0.1667, 0.3612], ["N", 0.8333, 0.5, 0.3612], ["N", 0.0, 0.8333, 0.3612], ["N", 1.0, 0.3333, 0.3612], ["H", 0.3333, 1.0, 0.3396], ["H", 0.1667, 0.1667, 0.3396], ["H", 0.3333, 0.5, 0.3396], ["H", 0.5, 0.8333, 0.3396], ["H", 0.6667, 0.6667, 0.3396], ["H", 0.6667, 0.1667, 0.3396], ["H", 0.8333, 0.5, 0.3396], ["H", 0.0, 0.8333, 0.3396], ["H", 1.0, 0.3333, 0.3396], ["Ga", 0.9993, 0.4966, 0.0001], ["Ga", 0.1713, 0.8322, 0.0013], ["Ga", 0.0005, 0.0013, 0.0019], ["Ga", 0.1667, 0.3296, 0.9988], ["Ga", 0.3325, 0.6644, 0.0007], ["Ga", 0.334, 0.1651, 0.9998], ["Ga", 0.4961, 0.494, 0.0016], ["Ga", 0.6657, 0.8349, 0.0005], ["Ga", 0.5011, 0.9978, 0.9981], ["Ga", 0.6653, 0.3296, 0.0004], ["Ga", 0.8323, 0.6636, 0.0015], ["Ga", 0.8323, 0.1648, 0.9995], ["N", 0.1645, 0.6631, 0.014], ["N", 0.3364, 0.9998, 0.0134], ["N", 0.1686, 0.1656, 0.014], ["N", 0.3309, 0.4973, 0.0138], ["N", 0.4987, 0.8319, 0.0136], ["N", 0.5007, 0.3306, 0.0143], ["N", 0.6649, 0.6661, 0.0132], ["N", 0.8323, 0.9992, 0.0138], ["N", 0.666, 0.163, 0.0134], ["N", 0.8323, 0.4972, 0.0134], ["N", 0.0016, 0.8323, 0.0133], ["N", 0.9995, 0.3297, 0.0133], ["Ga", 0.1662, 0.6659, 0.0553], ["Ga", 0.3346, 0.0006, 0.0549], ["Ga", 0.1677, 0.1673, 0.0552], ["Ga", 0.3325, 0.4995, 0.0551], ["Ga", 0.4997, 0.8336, 0.055], ["Ga", 0.5002, 0.3327, 0.0554], ["Ga", 0.6663, 0.6668, 0.0551], ["Ga", 0.833, 0.0003, 0.0553], ["Ga", 0.6665, 0.1657, 0.0548], ["Ga", 0.8333, 0.4992, 0.0552], ["Ga", 0.0006, 0.8334, 0.0552], ["Ga", 0.0001, 0.3325, 0.0548], ["N", 0.0, 0.5, 0.0687], ["N", 0.1667, 0.8333, 0.0687], ["N", 0.0, 0.0, 0.0687], ["N", 0.1667, 0.3333, 0.0687], ["N", 0.3333, 0.6667, 0.0687], ["N", 0.3333, 0.1667, 0.0687], ["N", 0.5, 0.5, 0.0687], ["N", 0.6667, 0.8333, 0.0687], ["N", 0.5, 0.0, 0.0687], ["N", 0.6667, 0.3333, 0.0687], ["N", 0.8333, 0.6667, 0.0687], ["N", 0.8333, 0.1667, 0.0687], ["Ga", 0.0, 0.5, 0.1102], ["Ga", 0.1667, 0.8333, 0.1102], ["Ga", 0.0, 0.0, 0.1102], ["Ga", 0.1667, 0.3333, 0.1102], ["Ga", 0.3333, 0.6667, 0.1102], ["Ga", 0.3333, 0.1667, 0.1102], ["Ga", 0.5, 0.5, 0.1102], ["Ga", 0.6667, 0.8333, 0.1102], ["Ga", 0.5, 0.0, 0.1102], ["Ga", 0.6667, 0.3333, 0.1102], ["Ga", 0.8333, 0.6667, 0.1102], ["Ga", 0.8333, 0.1667, 0.1102], ["N", 0.1667, 0.6667, 0.1238], ["N", 0.3333, 1.0, 0.1238], ["N", 0.1667, 0.1667, 0.1238], ["N", 0.3333, 0.5, 0.1238], ["N", 0.5, 0.8333, 0.1238], ["N", 0.5, 0.3333, 0.1238], ["N", 0.6667, 0.6667, 0.1238], ["N", 0.8333, 1.0, 0.1238], ["N", 0.6667, 0.1667, 0.1238], ["N", 0.8333, 0.5, 0.1238], ["N", 0.0, 0.8333, 0.1238], ["N", 1.0, 0.3333, 0.1238], ["Ga", 0.1667, 0.6667, 0.1653], ["Ga", 0.3333, 1.0, 0.1653], ["Ga", 0.1667, 0.1667, 0.1653], ["Ga", 0.3333, 0.5, 0.1653], ["Ga", 0.5, 0.8333, 0.1653], ["Ga", 0.5, 0.3333, 0.1653], ["Ga", 0.6667, 0.6667, 0.1653], ["Ga", 0.8333, 1.0, 0.1653], ["Ga", 0.6667, 0.1667, 0.1653], ["Ga", 0.8333, 0.5, 0.1653], ["Ga", 0.0, 0.8333, 0.1653], ["Ga", 1.0, 0.3333, 0.1653], ["N", 0.0, 0.5, 0.1789], ["N", 0.1667, 0.8333, 0.1789], ["N", 0.0, 0.0, 0.1789], ["N", 0.1667, 0.3333, 0.1789], ["N", 0.3333, 0.6667, 0.1789], ["N", 0.3333, 0.1667, 0.1789], ["N", 0.5, 0.5, 0.1789], ["N", 0.6667, 0.8333, 0.1789], ["N", 0.5, 0.0, 0.1789], ["N", 0.6667, 0.3333, 0.1789], ["N", 0.8333, 0.6667, 0.1789], ["N", 0.8333, 0.1667, 0.1789], ["Ga", 0.0, 0.5, 0.2204], ["Ga", 0.1667, 0.8333, 0.2204], ["Ga", 0.0, 0.0, 0.2204], ["Ga", 0.1667, 0.3333, 0.2204], ["Ga", 0.3333, 0.6667, 0.2204], ["Ga", 0.3333, 0.1667, 0.2204], ["Ga", 0.5, 0.5, 0.2204], ["Ga", 0.6667, 0.8333, 0.2204], ["Ga", 0.5, 0.0, 0.2204], ["Ga", 0.6667, 0.3333, 0.2204], ["Ga", 0.8333, 0.6667, 0.2204], ["Ga", 0.8333, 0.1667, 0.2204], ["N", 0.1667, 0.6667, 0.2339], ["N", 0.3333, 1.0, 0.2339], ["N", 0.1667, 0.1667, 0.2339], ["N", 0.3333, 0.5, 0.2339], ["N", 0.5, 0.8333, 0.2339], ["N", 0.5, 0.3333, 0.2339], ["N", 0.6667, 0.6667, 0.2339], ["N", 0.8333, 1.0, 0.2339], ["N", 0.6667, 0.1667, 0.2339], ["N", 0.8333, 0.5, 0.2339], ["N", 0.0, 0.8333, 0.2339], ["N", 1.0, 0.3333, 0.2339], ["H", 0.3333, 1.0, 0.2556], ["H", 0.1667, 0.1667, 0.2556], ["H", 0.3333, 0.5, 0.2556], ["H", 0.5, 0.8333, 0.2556], ["H", 0.6667, 0.6667, 0.2556], ["H", 0.6667, 0.1667, 0.2556], ["H", 0.8333, 0.5, 0.2556], ["H", 0.0, 0.8333, 0.2556], ["H", 1.0, 0.3333, 0.2556], ["N", 0.8122, 0.6846, 0.6391], ["O", 0.7978, 0.8002, 0.6981], ["O", 0.6841, 0.1721, 0.9106], ["O", 0.0002, 0.6319, 0.6931], ["O", 0.816, 0.6465, 0.7519], ["O", 0.6613, 0.7895, 0.7542], ["O", 0.7447, 0.2697, 0.845], ["O", 0.8271, 0.1512, 0.9591], ["O", 0.7924, 0.458, 0.9051], ["Sc", 0.6254, 0.3241, 0.8745], ["Hf", 0.6617, 0.9842, 0.9331], ["O", 0.0119, 0.0064, 0.6317], ["Sc", 0.2965, 0.1049, 0.8853], ["O", 0.3316, 0.4938, 0.9152], ["O", 0.4599, 0.1409, 0.8602], ["Hf", 0.0115, 0.159, 0.9362], ["O", 0.1807, 0.8409, 0.6368], ["Sc", 0.7936, 0.6422, 0.8265], ["Sc", 0.325, 0.5035, 0.6622], ["O", 0.0118, 0.5146, 0.6334], ["N", 0.5115, 0.0105, 0.6361], ["O", 0.6683, 0.0201, 0.863], ["Hf", 0.1307, 0.6018, 0.8737], ["Sc", 0.3595, 0.7197, 0.8283], ["Hf", 0.7262, 0.9069, 0.8381], ["O", 0.3559, 0.1838, 0.9609], ["N", 0.9653, 0.6412, 0.8547], ["O", 0.0017, 0.0621, 0.6823], ["O", 0.5377, 0.7545, 0.85], ["Sc", 0.494, 0.1611, 0.938], ["O", 0.49, 0.8349, 0.909], ["Hf", 0.711, 0.1911, 0.72], ["O", 0.6355, 0.4996, 0.6937], ["Sc", 0.8376, 0.6272, 0.7106], ["Sc", 0.9758, 0.9735, 0.8798], ["O", 0.689, 0.9887, 0.7099], ["O", 0.3361, 0.8283, 0.678], ["O", 0.9537, 0.8165, 0.9074], ["Sc", 0.1599, 0.5277, 0.7808], ["N", 0.1677, 0.3195, 0.9589], ["O", 0.3498, 0.9904, 0.91], ["O", 0.5337, 0.4226, 0.7606], ["Sc", 0.9905, 0.3477, 0.6525], ["O", 0.5528, 0.1492, 0.6899], ["O", 0.665, 0.8379, 0.96], ["Sc", 0.0019, 0.4557, 0.7136], ["O", 0.1407, 0.1369, 0.9079], ["O", 0.6694, 0.3115, 0.9609], ["O", 0.1413, 0.6387, 0.8127], ["Sc", 0.6535, 0.6592, 0.9457], ["O", 0.6625, 0.3512, 0.6338], ["Hf", 0.8527, 0.1994, 0.8752], ["O", 0.137, 0.9793, 0.8583], ["O", 0.4795, 0.495, 0.6335], ["Sc", 0.8819, 0.1763, 0.7736], ["O", 0.832, 0.6771, 0.9618], ["Sc", 0.3505, 0.3433, 0.9357], ["Sc", 0.147, 0.6762, 0.6621], ["Hf", 0.7142, 0.417, 0.7648], ["O", 0.8323, 0.1863, 0.6323], ["O", 0.452, 0.5734, 0.7319], ["O", 0.1117, 0.5608, 0.7452], ["O", 0.4698, 0.9359, 0.8215], ["Sc", 0.6084, 0.7749, 0.713], ["O", 0.8414, 0.033, 0.9087], ["Sc", 0.8076, 0.639, 0.8868], ["O", 0.9985, 0.3962, 0.8611], ["O", 0.6874, 0.7153, 0.8036], ["O", 0.4992, 0.4896, 0.9623], ["N", 0.2655, 0.8013, 0.8586], ["Sc", 0.6729, 0.1932, 0.6542], ["O", 0.9953, 1.0, 0.962], ["Sc", 0.4574, 0.4156, 0.7162], ["O", 0.4933, 0.6759, 0.6788], ["Sc", 0.4616, 0.9611, 0.8681], ["O", 0.3156, 0.3355, 0.6856], ["O", 0.8378, 0.2966, 0.6822], ["O", 0.3129, 0.6668, 0.9616], ["Sc", 0.6267, 0.115, 0.8104], ["O", 0.7937, 0.4864, 0.8028], ["Hf", 0.8316, 0.3541, 0.9349], ["O", 0.3254, 0.6562, 0.6341], ["Hf", 0.3251, 0.8255, 0.9359], ["O", 0.7517, 0.0338, 0.8044], ["Hf", 0.5313, 0.6099, 0.7721], ["N", 0.5019, 0.988, 0.9576], ["O", 0.3159, 0.1463, 0.6375], ["Sc", 0.1753, 0.4923, 0.9384], ["N", 0.6772, 0.2092, 0.7674], ["Sc", 0.9001, 0.0551, 0.718], ["O", 0.6871, 0.8648, 0.6361], ["O", 0.2872, 0.5727, 0.8616], ["Hf", 0.6447, 0.5051, 0.6516], ["Hf", 0.1117, 0.8096, 0.8343], ["O", 0.9914, 0.4773, 0.9609], ["O", 0.6362, 0.6467, 0.9051], ["Sc", 0.1684, 0.1722, 0.6567], ["Sc", 0.4853, 0.8212, 0.6536], ["O", 0.459, 0.2798, 0.9071], ["O", 0.7922, 0.4192, 0.7262], ["N", 0.9118, 0.2354, 0.7317], ["O", 0.3699, 0.6048, 0.7919], ["Sc", 0.0073, 0.8376, 0.9463], ["O", 0.1694, 0.6487, 0.9143], ["O", 0.6665, 0.5006, 0.8573], ["O", 0.9685, 0.8055, 0.8053], ["O", 0.1445, 0.4881, 0.6804], ["O", 0.1614, 0.3295, 0.6354], ["Sc", 0.8536, 0.825, 0.7727], ["Sc", 0.4603, 0.6454, 0.8874], ["Sc", 0.9244, 0.442, 0.826], ["O", 0.9912, 0.3533, 0.7961], ["O", 0.9196, 0.0867, 0.8544], ["O", 0.1765, 0.836, 0.9612], ["Sc", 0.3582, 0.0015, 0.6596], ["Hf", 0.8509, 0.8742, 0.6562], ["O", 0.8202, 0.8054, 0.8572], ["O", 0.9801, 0.3148, 0.9147], ["O", 0.9341, 0.0215, 0.7587]]}, "structure_after_r2scan": {"lattice_angstrom": [[9.567, 5.524, 0.0], [-9.567, 5.524, 0.0], [0.0, 0.0, 47.142]], "sites_fractional": [["Ga", 0.0008, 0.5062, 0.5944], ["Ga", 0.168, 0.8372, 0.5975], ["Ga", 0.002, 0.0021, 0.593], ["Ga", 0.1651, 0.3338, 0.5947], ["Ga", 0.3298, 0.6668, 0.5946], ["Ga", 0.3326, 0.165, 0.5974], ["Ga", 0.4949, 0.5018, 0.5938], ["Ga", 0.6694, 0.8383, 0.5958], ["Ga", 0.5006, 0.0031, 0.5962], ["Ga", 0.6666, 0.3372, 0.5934], ["Ga", 0.8342, 0.6726, 0.5981], ["Ga", 0.8322, 0.1684, 0.5937], ["N", 0.1675, 0.6721, 0.5814], ["N", 0.3332, 0.0018, 0.5821], ["N", 0.17, 0.1703, 0.5817], ["N", 0.3292, 0.5003, 0.5811], ["N", 0.5007, 0.8343, 0.5823], ["N", 0.4964, 0.3335, 0.582], ["N", 0.6657, 0.6693, 0.5822], ["N", 0.8338, 0.0022, 0.5809], ["N", 0.6658, 0.1702, 0.5809], ["N", 0.8331, 0.5061, 0.582], ["N", 0.0003, 0.8328, 0.582], ["N", 0.0011, 0.3373, 0.5813], ["Ga", 0.167, 0.6682, 0.5403], ["Ga", 0.333, 0.0, 0.5409], ["Ga", 0.1681, 0.1676, 0.5402], ["Ga", 0.3326, 0.5001, 0.5398], ["Ga", 0.5004, 0.8338, 0.5406], ["Ga", 0.4986, 0.3324, 0.5403], ["Ga", 0.6675, 0.6676, 0.5406], ["Ga", 0.833, 0.9999, 0.5398], ["Ga", 0.666, 0.1667, 0.5399], ["Ga", 0.8336, 0.5017, 0.5404], ["Ga", 0.0002, 0.832, 0.5406], ["Ga", 0.0005, 0.3341, 0.54], ["N", 0.0, 0.5, 0.5265], ["N", 0.1667, 0.8333, 0.5265], ["N", 0.0, 0.0, 0.5265], ["N", 0.1667, 0.3333, 0.5265], ["N", 0.3333, 0.6667, 0.5265], ["N", 0.3333, 0.1667, 0.5265], ["N", 0.5, 0.5, 0.5265], ["N", 0.6667, 0.8333, 0.5265], ["N", 0.5, 0.0, 0.5265], ["N", 0.6667, 0.3333, 0.5265], ["N", 0.8333, 0.6667, 0.5265], ["N", 0.8333, 0.1667, 0.5265], ["Ga", 0.0, 0.5, 0.485], ["Ga", 0.1667, 0.8333, 0.485], ["Ga", 0.0, 0.0, 0.485], ["Ga", 0.1667, 0.3333, 0.485], ["Ga", 0.3333, 0.6667, 0.485], ["Ga", 0.3333, 0.1667, 0.485], ["Ga", 0.5, 0.5, 0.485], ["Ga", 0.6667, 0.8333, 0.485], ["Ga", 0.5, 0.0, 0.485], ["Ga", 0.6667, 0.3333, 0.485], ["Ga", 0.8333, 0.6667, 0.485], ["Ga", 0.8333, 0.1667, 0.485], ["N", 0.1667, 0.6667, 0.4714], ["N", 0.3333, 1.0, 0.4714], ["N", 0.1667, 0.1667, 0.4714], ["N", 0.3333, 0.5, 0.4714], ["N", 0.5, 0.8333, 0.4714], ["N", 0.5, 0.3333, 0.4714], ["N", 0.6667, 0.6667, 0.4714], ["N", 0.8333, 1.0, 0.4714], ["N", 0.6667, 0.1667, 0.4714], ["N", 0.8333, 0.5, 0.4714], ["N", 0.0, 0.8333, 0.4714], ["N", 1.0, 0.3333, 0.4714], ["Ga", 0.1667, 0.6667, 0.4299], ["Ga", 0.3333, 1.0, 0.4299], ["Ga", 0.1667, 0.1667, 0.4299], ["Ga", 0.3333, 0.5, 0.4299], ["Ga", 0.5, 0.8333, 0.4299], ["Ga", 0.5, 0.3333, 0.4299], ["Ga", 0.6667, 0.6667, 0.4299], ["Ga", 0.8333, 1.0, 0.4299], ["Ga", 0.6667, 0.1667, 0.4299], ["Ga", 0.8333, 0.5, 0.4299], ["Ga", 0.0, 0.8333, 0.4299], ["Ga", 1.0, 0.3333, 0.4299], ["N", 0.0, 0.5, 0.4163], ["N", 0.1667, 0.8333, 0.4163], ["N", 0.0, 0.0, 0.4163], ["N", 0.1667, 0.3333, 0.4163], ["N", 0.3333, 0.6667, 0.4163], ["N", 0.3333, 0.1667, 0.4163], ["N", 0.5, 0.5, 0.4163], ["N", 0.6667, 0.8333, 0.4163], ["N", 0.5, 0.0, 0.4163], ["N", 0.6667, 0.3333, 0.4163], ["N", 0.8333, 0.6667, 0.4163], ["N", 0.8333, 0.1667, 0.4163], ["Ga", 0.0, 0.5, 0.3748], ["Ga", 0.1667, 0.8333, 0.3748], ["Ga", 0.0, 0.0, 0.3748], ["Ga", 0.1667, 0.3333, 0.3748], ["Ga", 0.3333, 0.6667, 0.3748], ["Ga", 0.3333, 0.1667, 0.3748], ["Ga", 0.5, 0.5, 0.3748], ["Ga", 0.6667, 0.8333, 0.3748], ["Ga", 0.5, 0.0, 0.3748], ["Ga", 0.6667, 0.3333, 0.3748], ["Ga", 0.8333, 0.6667, 0.3748], ["Ga", 0.8333, 0.1667, 0.3748], ["N", 0.1667, 0.6667, 0.3612], ["N", 0.3333, 1.0, 0.3612], ["N", 0.1667, 0.1667, 0.3612], ["N", 0.3333, 0.5, 0.3612], ["N", 0.5, 0.8333, 0.3612], ["N", 0.5, 0.3333, 0.3612], ["N", 0.6667, 0.6667, 0.3612], ["N", 0.8333, 1.0, 0.3612], ["N", 0.6667, 0.1667, 0.3612], ["N", 0.8333, 0.5, 0.3612], ["N", 0.0, 0.8333, 0.3612], ["N", 1.0, 0.3333, 0.3612], ["H", 0.3333, 1.0, 0.3396], ["H", 0.1667, 0.1667, 0.3396], ["H", 0.3333, 0.5, 0.3396], ["H", 0.5, 0.8333, 0.3396], ["H", 0.6667, 0.6667, 0.3396], ["H", 0.6667, 0.1667, 0.3396], ["H", 0.8333, 0.5, 0.3396], ["H", 0.0, 0.8333, 0.3396], ["H", 1.0, 0.3333, 0.3396], ["Ga", 0.9999, 0.496, 0.9998], ["Ga", 0.1722, 0.832, 0.0011], ["Ga", 0.0009, 0.0008, 0.0015], ["Ga", 0.1672, 0.3285, 0.9985], ["Ga", 0.3332, 0.6639, 0.0005], ["Ga", 0.3349, 0.1647, 0.9996], ["Ga", 0.4967, 0.4934, 0.0013], ["Ga", 0.6663, 0.8343, 0.0003], ["Ga", 0.5018, 0.9972, 0.9978], ["Ga", 0.6659, 0.3289, 0.9999], ["Ga", 0.8332, 0.6633, 0.0013], ["Ga", 0.833, 0.1645, 0.9992], ["N", 0.1651, 0.6628, 0.0139], ["N", 0.337, 0.9993, 0.0134], ["N", 0.1691, 0.1646, 0.0139], ["N", 0.3318, 0.4968, 0.0137], ["N", 0.4996, 0.8312, 0.0135], ["N", 0.5017, 0.3304, 0.0141], ["N", 0.6657, 0.6656, 0.0132], ["N", 0.833, 0.9988, 0.0137], ["N", 0.667, 0.163, 0.0133], ["N", 0.8329, 0.4967, 0.0133], ["N", 0.0024, 0.8322, 0.0132], ["N", 0.0001, 0.3292, 0.0132], ["Ga", 0.1662, 0.6659, 0.0551], ["Ga", 0.3347, 0.0006, 0.0547], ["Ga", 0.1677, 0.1673, 0.055], ["Ga", 0.3325, 0.4994, 0.055], ["Ga", 0.4998, 0.8336, 0.0548], ["Ga", 0.5003, 0.3326, 0.0552], ["Ga", 0.6662, 0.6668, 0.055], ["Ga", 0.833, 0.0004, 0.0551], ["Ga", 0.6665, 0.1657, 0.0546], ["Ga", 0.8332, 0.499, 0.0549], ["Ga", 0.0008, 0.8335, 0.0551], ["Ga", 0.0001, 0.3324, 0.0546], ["N", 0.0, 0.5, 0.0687], ["N", 0.1667, 0.8333, 0.0687], ["N", 0.0, 0.0, 0.0687], ["N", 0.1667, 0.3333, 0.0687], ["N", 0.3333, 0.6667, 0.0687], ["N", 0.3333, 0.1667, 0.0687], ["N", 0.5, 0.5, 0.0687], ["N", 0.6667, 0.8333, 0.0687], ["N", 0.5, 0.0, 0.0687], ["N", 0.6667, 0.3333, 0.0687], ["N", 0.8333, 0.6667, 0.0687], ["N", 0.8333, 0.1667, 0.0687], ["Ga", 0.0, 0.5, 0.1102], ["Ga", 0.1667, 0.8333, 0.1102], ["Ga", 0.0, 0.0, 0.1102], ["Ga", 0.1667, 0.3333, 0.1102], ["Ga", 0.3333, 0.6667, 0.1102], ["Ga", 0.3333, 0.1667, 0.1102], ["Ga", 0.5, 0.5, 0.1102], ["Ga", 0.6667, 0.8333, 0.1102], ["Ga", 0.5, 0.0, 0.1102], ["Ga", 0.6667, 0.3333, 0.1102], ["Ga", 0.8333, 0.6667, 0.1102], ["Ga", 0.8333, 0.1667, 0.1102], ["N", 0.1667, 0.6667, 0.1238], ["N", 0.3333, 1.0, 0.1238], ["N", 0.1667, 0.1667, 0.1238], ["N", 0.3333, 0.5, 0.1238], ["N", 0.5, 0.8333, 0.1238], ["N", 0.5, 0.3333, 0.1238], ["N", 0.6667, 0.6667, 0.1238], ["N", 0.8333, 1.0, 0.1238], ["N", 0.6667, 0.1667, 0.1238], ["N", 0.8333, 0.5, 0.1238], ["N", 0.0, 0.8333, 0.1238], ["N", 1.0, 0.3333, 0.1238], ["Ga", 0.1667, 0.6667, 0.1653], ["Ga", 0.3333, 1.0, 0.1653], ["Ga", 0.1667, 0.1667, 0.1653], ["Ga", 0.3333, 0.5, 0.1653], ["Ga", 0.5, 0.8333, 0.1653], ["Ga", 0.5, 0.3333, 0.1653], ["Ga", 0.6667, 0.6667, 0.1653], ["Ga", 0.8333, 1.0, 0.1653], ["Ga", 0.6667, 0.1667, 0.1653], ["Ga", 0.8333, 0.5, 0.1653], ["Ga", 0.0, 0.8333, 0.1653], ["Ga", 1.0, 0.3333, 0.1653], ["N", 0.0, 0.5, 0.1789], ["N", 0.1667, 0.8333, 0.1789], ["N", 0.0, 0.0, 0.1789], ["N", 0.1667, 0.3333, 0.1789], ["N", 0.3333, 0.6667, 0.1789], ["N", 0.3333, 0.1667, 0.1789], ["N", 0.5, 0.5, 0.1789], ["N", 0.6667, 0.8333, 0.1789], ["N", 0.5, 0.0, 0.1789], ["N", 0.6667, 0.3333, 0.1789], ["N", 0.8333, 0.6667, 0.1789], ["N", 0.8333, 0.1667, 0.1789], ["Ga", 0.0, 0.5, 0.2204], ["Ga", 0.1667, 0.8333, 0.2204], ["Ga", 0.0, 0.0, 0.2204], ["Ga", 0.1667, 0.3333, 0.2204], ["Ga", 0.3333, 0.6667, 0.2204], ["Ga", 0.3333, 0.1667, 0.2204], ["Ga", 0.5, 0.5, 0.2204], ["Ga", 0.6667, 0.8333, 0.2204], ["Ga", 0.5, 0.0, 0.2204], ["Ga", 0.6667, 0.3333, 0.2204], ["Ga", 0.8333, 0.6667, 0.2204], ["Ga", 0.8333, 0.1667, 0.2204], ["N", 0.1667, 0.6667, 0.2339], ["N", 0.3333, 1.0, 0.2339], ["N", 0.1667, 0.1667, 0.2339], ["N", 0.3333, 0.5, 0.2339], ["N", 0.5, 0.8333, 0.2339], ["N", 0.5, 0.3333, 0.2339], ["N", 0.6667, 0.6667, 0.2339], ["N", 0.8333, 1.0, 0.2339], ["N", 0.6667, 0.1667, 0.2339], ["N", 0.8333, 0.5, 0.2339], ["N", 0.0, 0.8333, 0.2339], ["N", 1.0, 0.3333, 0.2339], ["H", 0.3333, 1.0, 0.2556], ["H", 0.1667, 0.1667, 0.2556], ["H", 0.3333, 0.5, 0.2556], ["H", 0.5, 0.8333, 0.2556], ["H", 0.6667, 0.6667, 0.2556], ["H", 0.6667, 0.1667, 0.2556], ["H", 0.8333, 0.5, 0.2556], ["H", 0.0, 0.8333, 0.2556], ["H", 1.0, 0.3333, 0.2556], ["N", 0.8104, 0.682, 0.6388], ["O", 0.7955, 0.7961, 0.6982], ["O", 0.683, 0.1689, 0.9108], ["O", 0.9978, 0.6309, 0.6933], ["O", 0.811, 0.6434, 0.7527], ["O", 0.6608, 0.7873, 0.7545], ["O", 0.7491, 0.2705, 0.8451], ["O", 0.8283, 0.1504, 0.959], ["O", 0.7942, 0.4547, 0.9048], ["Sc", 0.6277, 0.3204, 0.8741], ["Hf", 0.6634, 0.9828, 0.9329], ["O", 0.0076, 0.0058, 0.6317], ["Sc", 0.2991, 0.102, 0.8848], ["O", 0.3324, 0.4912, 0.9152], ["O", 0.4625, 0.1361, 0.86], ["Hf", 0.0129, 0.1565, 0.9356], ["O", 0.1809, 0.8405, 0.6365], ["Sc", 0.7946, 0.6389, 0.8263], ["Sc", 0.3241, 0.5027, 0.6625], ["O", 0.0135, 0.5156, 0.6332], ["N", 0.5118, 0.0097, 0.6358], ["O", 0.6706, 0.0227, 0.8609], ["Hf", 0.1335, 0.5975, 0.8737], ["Sc", 0.3618, 0.7158, 0.8279], ["Hf", 0.7285, 0.9025, 0.8377], ["O", 0.3575, 0.1817, 0.9608], ["N", 0.9666, 0.635, 0.8539], ["O", 0.0055, 0.056, 0.6829], ["O", 0.5396, 0.7562, 0.8508], ["Sc", 0.4953, 0.1592, 0.9376], ["O", 0.4928, 0.8344, 0.9088], ["Hf", 0.7112, 0.1876, 0.7198], ["O", 0.634, 0.4966, 0.6938], ["Sc", 0.8344, 0.6234, 0.7114], ["Sc", 0.9782, 0.9696, 0.8793], ["O", 0.6886, 0.9865, 0.7092], ["O", 0.3355, 0.8281, 0.6779], ["O", 0.9536, 0.8129, 0.9073], ["Sc", 0.1636, 0.5275, 0.7805], ["N", 0.1683, 0.3166, 0.9587], ["O", 0.3495, 0.9867, 0.9098], ["O", 0.5327, 0.4162, 0.7604], ["Sc", 0.9903, 0.3486, 0.6526], ["O", 0.5508, 0.147, 0.6893], ["O", 0.6666, 0.8367, 0.96], ["Sc", 0.0019, 0.4542, 0.7138], ["O", 0.1421, 0.1335, 0.9079], ["O", 0.6707, 0.3105, 0.9606], ["O", 0.145, 0.6417, 0.8115], ["Sc", 0.655, 0.6581, 0.9455], ["O", 0.6617, 0.351, 0.6336], ["Hf", 0.8556, 0.1973, 0.8743], ["O", 0.139, 0.9749, 0.8582], ["O", 0.4798, 0.4933, 0.6335], ["Sc", 0.8816, 0.1771, 0.7733], ["O", 0.8338, 0.6775, 0.9618], ["Sc", 0.3512, 0.3404, 0.9353], ["Sc", 0.145, 0.6764, 0.6625], ["Hf", 0.7128, 0.4099, 0.7651], ["O", 0.8325, 0.1884, 0.632], ["O", 0.4545, 0.5704, 0.7321], ["O", 0.1193, 0.5598, 0.7444], ["O", 0.4704, 0.9298, 0.8208], ["Sc", 0.6075, 0.7725, 0.7134], ["O", 0.8416, 0.0305, 0.9084], ["Sc", 0.8086, 0.6352, 0.8866], ["O", 0.002, 0.3925, 0.8605], ["O", 0.6889, 0.7171, 0.8043], ["O", 0.5004, 0.4885, 0.9621], ["N", 0.267, 0.7954, 0.8582], ["Sc", 0.6735, 0.1934, 0.6543], ["O", 0.9952, 0.9984, 0.9618], ["Sc", 0.4559, 0.4105, 0.7166], ["O", 0.4925, 0.6739, 0.6789], ["Sc", 0.4624, 0.9547, 0.8682], ["O", 0.316, 0.3346, 0.6853], ["O", 0.8376, 0.297, 0.6821], ["O", 0.3142, 0.6651, 0.9616], ["Sc", 0.6298, 0.1087, 0.8117], ["O", 0.7915, 0.4816, 0.8029], ["Hf", 0.8327, 0.3506, 0.9346], ["O", 0.3279, 0.6566, 0.6341], ["Hf", 0.3258, 0.8234, 0.9356], ["O", 0.7562, 0.0308, 0.8043], ["Hf", 0.5341, 0.6061, 0.7722], ["N", 0.5024, 0.9861, 0.9575], ["O", 0.3146, 0.1444, 0.6371], ["Sc", 0.1769, 0.4908, 0.9384], ["N", 0.6838, 0.2058, 0.7672], ["Sc", 0.9003, 0.0514, 0.7179], ["O", 0.6873, 0.8631, 0.6361], ["O", 0.2897, 0.5689, 0.8612], ["Hf", 0.6434, 0.5032, 0.652], ["Hf", 0.1134, 0.8045, 0.8338], ["O", 0.9916, 0.4751, 0.9607], ["O", 0.6379, 0.6454, 0.9051], ["Sc", 0.1681, 0.1708, 0.6569], ["Sc", 0.4858, 0.821, 0.6541], ["O", 0.4597, 0.2763, 0.9068], ["O", 0.7936, 0.4177, 0.7266], ["N", 0.912, 0.2331, 0.7308], ["O", 0.3726, 0.6002, 0.7917], ["Sc", 0.0092, 0.8372, 0.9459], ["O", 0.1718, 0.6465, 0.9142], ["O", 0.6671, 0.4977, 0.8573], ["O", 0.9695, 0.8028, 0.8052], ["O", 0.1441, 0.4888, 0.68], ["O", 0.16, 0.3281, 0.6354], ["Sc", 0.8541, 0.8253, 0.7731], ["Sc", 0.4625, 0.6436, 0.8873], ["Sc", 0.9267, 0.4418, 0.8258], ["O", 0.9938, 0.3547, 0.7954], ["O", 0.9209, 0.0826, 0.8541], ["O", 0.1777, 0.8347, 0.9611], ["Sc", 0.3601, 0.0023, 0.6599], ["Hf", 0.8503, 0.8709, 0.6565], ["O", 0.8219, 0.8014, 0.8573], ["O", 0.9816, 0.3129, 0.9144], ["O", 0.9351, 0.0203, 0.7582]]}, "definitions": "The barrier for holes is the channel's valence edge less the insulator's, and that for electrons is the insulator's conduction edge less the channel's. By our own rule, the glass's valence edge passes over one filled level for every 20 anions, which in oxides usually puts it 0.2 to 0.7 eV under the highest, and with nitrogen can put it further. Its conduction edge passes over up to as many empty levels that are spread over fewer than ten atoms.", "run_times": ["r²SCAN and HSE06 on the channel's crystal (4 atoms): 11 s on 16 vCPUs (Intel Xeon).", "melt, quench and vibrations of the glass with PET-MAD, 6 runs (103 atoms): 2,882 to 3,126 s each on 4 vCPUs (AMD EPYC).", "r²SCAN relaxation of the glass in the DFT code, 6 runs (103 atoms): 151 to 494 s each on 16 vCPUs (AMD EPYC, Intel Xeon).", "levels of the glass in the DFT code, once with HSE06 and twice with dielectric-dependent PBE0, 6 runs (103 atoms): 310 to 1,137 s each on 16 vCPUs (AMD EPYC, Intel Xeon).", "melt and quench of the insulator on the channel with PET-MAD, 10 runs (287 atoms): 1,203 to 3,699 s each on 16 vCPUs (AMD EPYC).", "r²SCAN relaxation of the stack in the DFT code, 10 runs (377 atoms): 446 to 960 s each on 16 vCPUs (AMD EPYC, Intel Xeon)."]}